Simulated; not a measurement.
{"formula": "Ba2PdPt", "space_group": "P2_1/m", "property": "Bader charges", "method": {"name": "r²SCAN, with Bader's analysis of the density", "program": "our DFT code", "known_error": "In our tests on over 100 crystals, our DFT code's and VASP's mean charges of an element differed by 0.01 e in the median, and by about 0.3 e at most, in perchlorates, where our DFT code's match a calculation with all the electrons."}, "notes": ["A Bader charge is not an oxidation state: in a salt it's usually smaller, and in an alloy it also counts how the atoms share the space.", "Our own script averages the atoms' charges, and gives any maximum of the density on a bond between two like atoms of a non-metal or metalloid to those atoms.", "Electrons between the atoms, as in an electride, count as an atom's unless the density has a maximum there.", "The values leave out spin–orbit coupling."], "values": {"mean_charges_e": {"Ba": 1.19, "Pd": -1.01, "Pt": -1.37}, "mean_basin_volumes_Å3": {"Ba": 28.2, "Pd": 30.4, "Pt": 33.4}}, "structure": {"cell": {"a": 6.263, "b": 4.656, "c": 8.832, "beta": 111.02}, "sites": [["Ba", "2e", 0.2019, 0.25, 0.4283], ["Ba", "2e", 0.7123, 0.25, 0.9338], ["Pd", "2e", 0.6443, 0.25, 0.2844], ["Pt", "2e", 0.1434, 0.25, 0.7861]], "relaxed_in": "r²SCAN", "starting_structure": "a calculated one from the Alexandria database"}, "ground_state": {"method": "r²SCAN", "program": "our DFT code", "energy_above_hull_meV_per_atom": 19, "magnetic_order": "none"}, "run_times": {"this_property": ["Our DFT code, r²SCAN single point with Bader charges (8 atoms, 378 k-points): 14 s on 16 vCPUs (AMD EPYC)."]}}